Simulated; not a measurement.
{"reaction": "[Fe(H₂O)₆]³⁺ + C₆H₁₂NO₄⁻ ⇌ [Fe(C₆H₁₂NO₄)(H₂O)₂]²⁺ + 4 H₂O", "what": "Binding of C₆H₁₂NO₄⁻, to give Fe(III) with 1 × bicinate, at a net charge of +2", "ligand": {"name": "bicinate", "as_a_neutral_molecule": "C₆H₁₃NO₄", "SMILES_without_its_movable_protons,_and_with_its_donors_numbered": "[N:1](CC[O-:4])(CC[O-:5])CC([O-:2])=[O:3]"}, "about": "An equilibrium in water at 25 °C and infinite dilution, of the sort that decides what wet etches, cleans and polishes dissolve and keep in solution. A complex here has one central atom, and is given in its lowest form found, with whatever number of bound waters that has. Ions and ligands are crossed to fill series, so many of these species would really precipitate, polymerise or react further, or form too slowly to be seen, and none of that is considered.", "series": ["Binding of C₆H₁₂NO₄⁻, to give M(III) with 1 × bicinate, at a net charge of +2", "Binding of L, with a charge of −1, to give Fe(III) with 1 × L, at a net charge of +2", "Binding of C₆H₁₂NO₄⁻, to give Fe(III) with n × bicinate, at a net charge of +3 − n"], "method": {"solvent": "There are two models of the water, both inside a continuum. The fuller one gives each solute 12 explicit outer waters, beyond any that are bound to its centre. The other has no outer waters. The continuum has no hydrogen bonds, and hydrates small or highly charged ions too weakly, so without outer waters a reaction that neutralises charge is often too favourable by many powers of ten.", "structures": "The learned potential OrbMol-v2, with a cheap continuum and corrections from DFT, searched the number of bound waters, the donors, the protons' places, the shape and the conformation. The lowest forms were then relaxed in B3LYP-D4 by PySCF, in C-PCM water with SMD's radii, with def2-SVP on H to F, def2-TZVP on heavier atoms (less the main groups' f functions), and diffuse functions on N, chalcogens and halogens. They were ranked by their free energy in ωB97M-V, the main method, less 8 kJ/mol for each bound water, which is our estimate of its gain from outer waters. The lowest was given outer waters, as were any close second and any likely form with one or two more bound waters, which may last only among outer ones. The lowest of those was then taken, by that method and the potential's vibrations, or by DFT's own where those were in doubt. It's used in every method. The model with no outer waters uses the form from which that cluster was begun, which needn't be its own lowest. Except under its clusters, a species is described below as it is with no outer waters.", "outer_waters": "The learned potential searched about 250 arrangements of the outer waters on that form, and B3LYP-D4 relaxed the whole of the likeliest cluster in which the solute keeps its protons and ligands. Its vibrations are from one-sided differences of DFT's forces, less the potential's estimate of their anharmonic error. A solute X has the chemical potential of X(H₂O)₁₂, less that of (H₂O)₁₂ at a twelfth of the liquid's concentration. One minimum so stands for the liquid's many arrangements. Bound waters may come off as it relaxes, which leaves more than 12 outer ones, and those further ones are subtracted at water's own chemical potential. The solute's conformation isn't searched again among the waters, so it may keep an inner hydrogen bond that they would really open. A free ligand, or an ion with only water's ligands, usually has the mean of two or three independent searches. Any CCSD(T) value with outer waters is ωB97M-V's, plus what CCSD(T) changes in the reaction without them, in which each proton is for this counted as H₃O⁺ less H₂O. There is none if a species has another form among the waters.", "free_energies": "All methods share the terms for nuclear motion: a rigid rotor with B3LYP-D4's unscaled harmonic vibrations, from differences of its forces, with Grimme's free-rotor entropy for modes under about 100 cm⁻¹. Small imaginary wavenumbers, which waters' nearly free turns often give, count as real. The terms include the spin's multiplicity and the symmetry number, which for a complex and its clusters is that of its donors on the nearest ideal polyhedron, halved if it's chiral and its ligand isn't. A linear complex has the whole molecule's, if that is larger. Other forms, conformers and orbital degeneracy aren't counted. Solutes are at 1 mol/L, and water is the pure liquid.", "stand_ins": "So it searched again, with a closed-shell element standing in for the centre, for the forms of [Fe(C₆H₁₂NO₄)(H₂O)₂]²⁺. DFT relaxed both results with the real element, and the second was taken if it was clearly lower or a new form.", "energies": "Final energies are single points by PySCF, in the def2-TZVPD basis with density fitting, in SMD's continuum of water at 25 °C, with SMD18's radii for Br and I and at least 2 Å for each metal. Elements past Kr have def2's scalar-relativistic core potentials, and there is no other relativity, no spin–orbit coupling and no counterpoise correction. The second continuum is C-PCM, with 1.2 times the van der Waals radii (1.32 Å for H, and at least 2.4 Å for metals) and no surface tensions. The values in a vacuum are on the same structures. There most ions with two or more negative charges don't bind their last electrons, which only the basis holds in. Open shells are unrestricted. Several fillings of the centre's open shell were tried where its levels lie close.", "water": "With outer waters, a water molecule's chemical potential is the step from (H₂O)₁₂ to (H₂O)₁₃, by the means of about 16 searches of each. Without them, it's that of one molecule in the continuum, at 55.34 mol/L.", "properties": "Charges, spins and Wiberg's bond orders are of ωB97M-V's orbitals in SMD, in intrinsic atomic orbitals that are built on the free atoms' Hartree–Fock orbitals. The frontier levels are that calculation's too, where the lowest empty one is often a diffuse state, and the dipole is about the centre of mass.", "tests": "Of 464 species that were searched again with twice the starts, 13 came out over 14 kJ/mol lower with outer waters, which is 2.5 powers of ten in a constant, and 13 as much higher. The largest fall was 25 kJ/mol. Of 925 searches of outer waters on ions that had several, 1 ended over 25 kJ/mol above their middle one, or the lower of two. Such a stray is left out, but wouldn't be noticed in a complex with a ligand, which nearly always has only one. In 189 reactions with no outer waters, ωB97M-V/def2-QZVPPD was 2.9 kJ/mol from the main method on average (4.2% of their free energies' mean size). In 189 reactions with no outer waters, ωB97M-V by Psi4 was 0.9 kJ/mol from the main method on average (1.3% of their free energies' mean size).", "runs": "The runs below include those on rival forms, whose warnings needn't apply to the forms that are used."}, "results": [{"model": "with 12 outer waters", "equation": "[Fe(H₂O)₆]³⁺ + C₆H₁₂NO₄⁻ ⇌ [Fe(C₆H₁₂NO₄)(H₂O)₂]²⁺ + 4 H₂O", "known_error": "Against 553 binding constants that were measured, or follow from measured constants, ωB97M-V's values with 12 outer waters were 2.5 powers of ten off on average (50% of their mean size), with a mean error of +1.8. The other methods' average misses were: PBE0-D3(BJ) 3.3, r²SCAN-D4 2.9, CCSD(T) 2.5 (on 131). Between like-charged cases that differ only in the ion or the ligand, the 2741 changes were off by 67% of their measured mean size, and 92% of the 1754 of a power of ten or more had the right sign. Within one oxidation state, the 2708 changes were off by 67% of their measured mean size, and 92% of the 1736 of a power of ten or more had the right sign. The check of ωB97M-V, whose marks were 2 powers of ten, 50% and 85%, was missed. For the 80 with a ligand that we class, like this one, as binding by three or more donors, the mean error was +6.2, with a standard deviation of 4.0. For the 51 with this case's charges, the mean error was +0.3, with a standard deviation of 2.1. For the 19 with this ion, the mean error was +2.4, with a standard deviation of 4.2. Too few have this ligand to give an error for those.", "scatter": "Independent searches of one solute's outer waters scatter by about 6 kJ/mol, which here is a standard deviation of about 1.3 in the value.", "log₁₀ K of binding": {"ωB97M-V": 11.8, "PBE0-D3(BJ)": 14.8, "r²SCAN-D4": 13.5}, "agreement": "The 3 methods agree in sign, and span 3.0, or 25% of ωB97M-V's value. They share the structures and the model of the water, whose errors aren't in that spread."}, {"model": "with no outer waters", "equation": "[Fe(H₂O)₆]³⁺ + C₆H₁₂NO₄⁻ ⇌ [Fe(C₆H₁₂NO₄)(H₂O)₂]²⁺ + 4 H₂O", "known_error": "Against 553 binding constants that were measured, or follow from measured constants, ωB97M-V's values with no outer waters were 9.3 powers of ten off on average (185% of their mean size), with a mean error of +9.3. The other methods' average misses were: PBE0-D3(BJ) 10.0, r²SCAN-D4 10.1, LC-ωPBE-D3(BJ) 10.4, CCSD(T) 9.1 (on 188). Between like-charged cases that differ only in the ion or the ligand, the 2741 changes were off by 121% of their measured mean size, and 93% of the 1754 of a power of ten or more had the right sign. Within one oxidation state, the 2708 changes were off by 120% of their measured mean size, and 93% of the 1736 of a power of ten or more had the right sign. The check of ωB97M-V, whose marks were 2 powers of ten, 50% and 85%, was missed. For the 80 with a ligand that we class, like this one, as binding by three or more donors, the mean error was +16.8, with a standard deviation of 9.9. For the 51 with this case's charges, the mean error was +10.5, with a standard deviation of 5.4. For the 19 with this ion, the mean error was +18.2, with a standard deviation of 9.7. Too few have this ligand to give an error for those.", "log₁₀ K of binding": {"ωB97M-V": 26.7, "PBE0-D3(BJ)": 27.3, "r²SCAN-D4": 27.1, "LC-ωPBE-D3(BJ)": 29.8}, "agreement": "The 4 methods agree in sign, and span 3.1, or 12% of ωB97M-V's value. They share the structures and the model of the water, whose errors aren't in that spread.", "in_another_continuum": {"ωB97M-V in C-PCM": 33.8}}], "free_energy's_parts_kJ_per_mol": {"ωB97M-V energy in a vacuum": -1279.9, "ωB97M-V SMD solvation": 1196.2, "B3LYP-D4 nuclear motion, with spin and symmetry": -68.7, "total with no outer waters": -152.4, "ωB97M-V change to the model with outer waters": 85.3, "total with 12 outer waters": -67.2}, "species": [{"species": "[Fe(H₂O)₆]³⁺", "spin": "sextet", "spins_tried": ["sextet"], "ωB97M-V_⟨S²⟩": 8.754, "coordination_number": 6, "shape": "octahedral", "bonds_to_the_centre": [{"donor": "H₂O", "B3LYP-D4_lengths_Å": [2.031, 2.032, 2.033, 2.034, 2.035, 2.036], "ωB97M-V_bond_orders": [0.27, 0.26, 0.27, 0.27, 0.27, 0.27]}], "ωB97M-V_charges_e": {"Fe": 2.03, "H₂O, on average": 0.16}, "ωB97M-V_spin_on_the_centre": 4.42, "most_positive_proton": {"on": "O", "ωB97M-V_charge_e": 0.46, "B3LYP-D4_bond_length_Å": 0.974}, "ωB97M-V_levels_eV": {"highest filled": -12.939, "lowest empty": -2.692}, "ωB97M-V_dipole_D": 3.85, "ωB97M-V_SMD_solvation_energy_kJ_per_mol": -1959.8, "B3LYP-D4_zero_point_energy_kJ_per_mol": 389.2, "symmetry_number": 24, "searched": {"relaxations by the learned potential": 264, "constitutions ranked by DFT": 7, "forms that DFT began to relax": 4}, "its_clusters_with_outer_waters": [{"hydrogen_bonds_given_to_the_outer_waters": 12, "hydrogen_bonds_taken_from_them": 2, "ωB97M-V_charge_on_them_e": 1.03, "B3LYP-D4_bonds_to_the_centre_Å": {"H₂O": [2.023, 2.024, 2.038, 2.044, 2.055, 2.057]}, "ωB97M-V_chemical_potential_less_that_with_no_outer_waters_kJ_per_mol": -102.1}, {"hydrogen_bonds_given_to_the_outer_waters": 12, "hydrogen_bonds_taken_from_them": 1, "ωB97M-V_charge_on_them_e": 1.04, "B3LYP-D4_bonds_to_the_centre_Å": {"H₂O": [2.01, 2.022, 2.025, 2.03, 2.066, 2.083]}, "ωB97M-V_chemical_potential_less_that_with_no_outer_waters_kJ_per_mol": -101.3}, {"hydrogen_bonds_given_to_the_outer_waters": 12, "hydrogen_bonds_taken_from_them": 1, "ωB97M-V_charge_on_them_e": 1.06, "B3LYP-D4_bonds_to_the_centre_Å": {"H₂O": [2.021, 2.022, 2.025, 2.046, 2.066, 2.074]}, "ωB97M-V_chemical_potential_less_that_with_no_outer_waters_kJ_per_mol": -102.6}]}, {"species": "C₆H₁₂NO₄⁻", "spin": "singlet", "the_ligands'_movable_protons_are_on": {"alcohol O": 2}, "most_positive_proton": {"on": "O", "ωB97M-V_charge_e": 0.372, "B3LYP-D4_bond_length_Å": 0.985}, "ωB97M-V_most_negative_donor's_charge_e": -0.76, "ωB97M-V_levels_eV": {"highest filled": -7.805, "lowest empty": 1.123}, "ωB97M-V_dipole_D": 12.23, "ωB97M-V_SMD_solvation_energy_kJ_per_mol": -266.5, "B3LYP-D4_zero_point_energy_kJ_per_mol": 498.7, "symmetry_number": 1, "searched": {"relaxations by the learned potential": 440, "constitutions ranked by DFT": 7, "forms that DFT began to relax": 13}, "its_clusters_with_outer_waters": [{"hydrogen_bonds_given_to_the_outer_waters": 0, "hydrogen_bonds_taken_from_them": 7, "ωB97M-V_charge_on_them_e": -0.53, "ωB97M-V_chemical_potential_less_that_with_no_outer_waters_kJ_per_mol": -14.4}, {"hydrogen_bonds_given_to_the_outer_waters": 0, "hydrogen_bonds_taken_from_them": 7, "ωB97M-V_charge_on_them_e": -0.47, "ωB97M-V_chemical_potential_less_that_with_no_outer_waters_kJ_per_mol": -15.6}, {"hydrogen_bonds_given_to_the_outer_waters": 0, "hydrogen_bonds_taken_from_them": 7, "ωB97M-V_charge_on_them_e": -0.48, "ωB97M-V_chemical_potential_less_that_with_no_outer_waters_kJ_per_mol": -11.0}]}, {"species": "[Fe(C₆H₁₂NO₄)(H₂O)₂]²⁺", "spin": "sextet", "spins_tried": ["sextet"], "ωB97M-V_⟨S²⟩": 8.756, "coordination_number": 6, "shape": "distorted octahedral", "opposite_each_other": ["H₂O and amine N of C₆H₁₂NO₄", "H₂O and carboxyl O of C₆H₁₂NO₄", "alcohol OH of C₆H₁₂NO₄ and alcohol OH of C₆H₁₂NO₄"], "bonds_to_the_centre": [{"donor": "carboxyl O of C₆H₁₂NO₄", "B3LYP-D4_lengths_Å": [1.93], "ωB97M-V_bond_orders": [0.41]}, {"donor": "alcohol OH of C₆H₁₂NO₄", "B3LYP-D4_lengths_Å": [2.069, 2.072], "ωB97M-V_bond_orders": [0.24, 0.24]}, {"donor": "amine N of C₆H₁₂NO₄", "B3LYP-D4_lengths_Å": [2.204], "ωB97M-V_bond_orders": [0.29]}, {"donor": "H₂O", "B3LYP-D4_lengths_Å": [2.04, 2.069], "ωB97M-V_bond_orders": [0.24, 0.21]}], "ωB97M-V_charges_e": {"Fe": 1.91, "C₆H₁₂NO₄": -0.19, "H₂O, on average": 0.14}, "ωB97M-V_spin_on_the_centre": 4.32, "the_ligands'_movable_protons_are_on": {"alcohol O, bound to the centre": 2}, "most_positive_proton": {"on": "O", "ωB97M-V_charge_e": 0.458, "B3LYP-D4_bond_length_Å": 0.973}, "ωB97M-V_levels_eV": {"highest filled": -10.312, "lowest empty": -1.9}, "ωB97M-V_dipole_D": 16.39, "ωB97M-V_SMD_solvation_energy_kJ_per_mol": -907.0, "B3LYP-D4_zero_point_energy_kJ_per_mol": 638.7, "symmetry_number": 1, "searched": {"relaxations by the learned potential": 744, "constitutions ranked by DFT": 96, "forms that DFT began to relax": 18}, "other_forms": [{"form": "[Fe(C₆H₁₃NO₄)(OH)(H₂O)₄]²⁺", "spin": "sextet", "shape": "octahedral", "donors": {"carboxyl O of C₆H₁₃NO₄": 1, "H₂O": 4, "OH": 1}, "the_ligands'_movable_protons_are_on": {"amine N": 1, "alcohol O": 2}, "free_energy_above_it_with_no_outer_waters_kJ_per_mol": {"ωB97M-V": 8.5, "PBE0-D3(BJ)": 8.2, "r²SCAN-D4": -1.0, "LC-ωPBE-D3(BJ)": 20.2}}, {"form": "[Fe(C₆H₁₃NO₄)(OH)(H₂O)₃]²⁺", "spin": "sextet", "shape": "octahedral", "donors": {"alcohol OH of C₆H₁₃NO₄": 1, "carboxyl O of C₆H₁₃NO₄": 1, "OH": 1, "H₂O": 3}, "the_ligands'_movable_protons_are_on": {"amine N": 1, "alcohol O, bound to the centre": 1, "alcohol O": 1}, "free_energy_above_it_with_no_outer_waters_kJ_per_mol": {"ωB97M-V": 17.0, "PBE0-D3(BJ)": 19.1, "r²SCAN-D4": 9.7, "LC-ωPBE-D3(BJ)": 26.9}}], "B3LYP-D4_harmonic_wavenumbers_cm⁻¹": "40 59 79 87 129 149 154 169 182 188 197 207 235 254 259 273 295 308 328 340 357 385 397 402 408 470 491 518 554 577 581 604 615 719 833 869 891 914 935 971 1002 1031 1033 1068 1074 1125 1161 1193 1218 1240 1269 1283 1300 1309 1311 1340 1368 1392 1429 1435 1441 1443 1467 1476 1480 1556 1563 1692 3069 3071 3083 3084 3089 3140 3143 3144 3154 3155 3720 3729 3731 3733 3805 3817", "B3LYP-D4_atoms_Å": "Fe 0.000 0.000 0.000; N 2.045 -0.753 0.331; C 2.724 0.317 1.112; C 1.839 0.773 2.251; O 0.553 1.101 1.662; C 2.622 -0.922 -1.031; C 1.636 -1.639 -1.927; O 0.385 -0.909 -1.822; C 1.937 -2.033 1.075; C 0.499 -2.431 1.388; O -0.428 -1.620 0.959; O 0.258 -3.459 2.009; H 2.916 1.155 0.430; H 3.689 -0.045 1.502; H 2.255 1.671 2.728; H 1.688 -0.008 3.009; H 3.568 -1.482 -0.982; H 2.829 0.079 -1.430; H 1.461 -2.680 -1.618; H 1.977 -1.620 -2.971; H 2.396 -2.849 0.500; H 2.485 -1.972 2.025; O -2.001 0.374 -0.146; O 0.466 1.736 -1.024; H -2.663 -0.316 0.034; H 0.320 2.606 -0.616; H -0.124 1.255 2.346; H -0.347 -1.391 -2.245; H 0.273 1.817 -1.974; H -2.377 0.993 -0.795", "forms_compared_with_outer_waters": {"about": "Each is from its own search, and as DFT left it. Their free energies are by ωB97M-V and B3LYP-D4's vibrations, since the learned potential's were in doubt here.", "forms": [{"form": "[Fe(C₆H₁₂NO₄)(H₂O)₂]²⁺", "spin": "sextet", "shape": "octahedral", "donors": {"amine N of C₆H₁₂NO₄": 1, "alcohol OH of C₆H₁₂NO₄": 2, "carboxyl O of C₆H₁₂NO₄": 1, "H₂O": 2}, "the_ligands'_movable_protons_are_on": {"alcohol O, bound to the centre": 2}, "free_energy_kJ_per_mol": 0}, {"form": "[Fe(C₆H₁₃NO₄)(OH)(H₂O)₄]²⁺", "spin": "sextet", "shape": "octahedral", "donors": {"carboxyl O of C₆H₁₃NO₄": 1, "H₂O": 4, "OH": 1}, "the_ligands'_movable_protons_are_on": {"amine N": 1, "alcohol O": 2}, "free_energy_kJ_per_mol": 21}]}, "its_clusters_with_outer_waters": [{"hydrogen_bonds_given_to_the_outer_waters": 6, "hydrogen_bonds_taken_from_them": 1, "ωB97M-V_charge_on_them_e": 0.58, "B3LYP-D4_bonds_to_the_centre_Å": {"carboxyl O of C₆H₁₂NO₄": [1.996], "alcohol OH of C₆H₁₂NO₄": [2.046, 2.06], "amine N of C₆H₁₂NO₄": [2.222], "H₂O": [1.975, 2.028]}, "ωB97M-V_chemical_potential_less_that_with_no_outer_waters_kJ_per_mol": -66.5}], "the_first_cluster's_B3LYP-D4_atoms_Å": "Fe 0.000 0.000 0.000; N 1.755 -1.278 0.474; C 2.595 -0.420 1.347; C 1.736 0.203 2.432; O 0.591 0.808 1.801; C 2.376 -1.567 -0.844; C 1.304 -1.998 -1.827; O 0.258 -1.017 -1.757; C 1.271 -2.497 1.158; C -0.240 -2.526 1.352; O -0.914 -1.528 0.902; O -0.749 -3.498 1.929; H 3.033 0.365 0.719; H 3.414 -1.004 1.799; H 2.309 0.972 2.971; H 1.385 -0.547 3.157; H 3.150 -2.346 -0.751; H 2.853 -0.643 -1.196; H 0.888 -2.987 -1.581; H 1.714 -2.029 -2.847; H 1.553 -3.396 0.592; H 1.739 -2.597 2.148; O -1.743 0.901 -0.224; O 1.058 1.479 -0.896; H -2.629 0.512 0.050; H 0.794 2.425 -0.746; H -0.175 0.906 2.468; H -0.568 -1.268 -2.293; H 1.183 1.398 -1.893; H -1.896 1.644 -0.884; O -1.313 1.016 3.515; H -2.090 0.419 3.362; H -1.680 1.913 3.528; O -3.616 -2.294 -1.167; H -3.830 -1.557 -0.547; H -4.472 -2.609 -1.494; O -3.510 -0.571 3.111; H -3.418 -1.566 3.115; H -4.206 -0.366 3.754; O 0.200 4.007 -1.064; H -0.689 3.729 -1.393; H 0.046 4.673 -0.377; O -4.017 -0.149 0.512; H -3.932 -0.276 1.496; H -4.799 0.406 0.371; O -1.905 -1.477 -3.066; H -2.586 -1.779 -2.401; H -1.862 -2.172 -3.741; O 1.350 1.475 -3.499; H 1.600 2.425 -3.607; H 2.118 0.926 -3.790; O -1.338 1.152 -4.024; H -1.599 0.257 -3.719; H -0.359 1.185 -3.916; O -3.243 -3.234 2.962; H -2.362 -3.357 2.524; H -3.891 -3.573 2.327; O -2.031 2.777 -2.031; H -2.911 3.159 -2.163; H -1.829 2.226 -2.844; O 1.705 4.195 -3.405; H 1.231 4.261 -2.545; H 2.604 4.509 -3.223; O 3.476 -0.127 -4.175; H 3.202 -0.897 -4.698; H 3.826 -0.506 -3.353"}], "run_times": ["a search by a learned potential (OrbMol-v2, with a cheap continuum), with single points by B3LYP-D4 in C-PCM water in PySCF, 2 runs (3 to 22 atoms): 18 to 140 s each on 8 vCPUs (AMD EPYC, Intel Xeon).", "relaxation of the likeliest forms by B3LYP-D4 in C-PCM water, in PySCF, 3 runs (22 to 23 atoms): 225 to 554 s each on 8 vCPUs (AMD EPYC, Intel Xeon).", "a search by a learned potential (OrbMol-v2, with a cheap continuum), with single points and forces by B3LYP-D4 in C-PCM water in PySCF (22 atoms): 166 s on 8 vCPUs (AMD EPYC).", "relaxation of the likeliest forms by B3LYP-D4 in C-PCM water, in PySCF (3 atoms): 17 s on 4 vCPUs (AMD EPYC).", "vibrations by B3LYP-D4 in C-PCM water, in PySCF (3 atoms): 5 s on 4 vCPUs (AMD EPYC).", "def2-TZVPD single points in PySCF, in four functionals in SMD water, and in ωB97M-V also in C-PCM and a vacuum, 6 runs (3 to 23 atoms): 11 to 1,092 s each on 4 vCPUs (AMD EPYC).", "vibrations by B3LYP-D4 in C-PCM water, in PySCF, 2 runs (19 to 23 atoms): 302 to 516 s each on 16 vCPUs (AMD EPYC).", "a search of outer waters by a learned potential (OrbMol-v2, with a cheap continuum), 8 runs (55 to 75 atoms): 899 to 2,126 s each on 32 vCPUs (AMD EPYC, Intel Xeon).", "relaxation with outer waters by B3LYP-D4 in C-PCM water, in PySCF, 6 runs (55 to 59 atoms): 736 to 1,444 s each on 16 vCPUs (AMD EPYC, Intel Xeon).", "def2-TZVPD single points in PySCF, in three functionals in SMD water, 3 runs (55 atoms): 1,292 to 1,897 s each on 16 vCPUs (AMD EPYC).", "vibrations with outer waters by B3LYP-D4 in C-PCM water, in PySCF, 30 runs (55 to 75 atoms): 1,480 to 7,224 s each on 32 vCPUs (AMD EPYC, Intel Xeon).", "a search by a learned potential (OrbMol-v2, with a cheap continuum), with single points by B3LYP-D4 in C-PCM water in PySCF (23 atoms): 289 s on 16 vCPUs (AMD EPYC).", "a search by a learned potential (OrbMol-v2, with a cheap continuum), with single points and forces by B3LYP-D4 in C-PCM water in PySCF, 3 runs (23 to 42 atoms): 237 to 3,994 s each on 16 vCPUs (AMD EPYC, Intel Xeon).", "def2-TZVPD single points in PySCF, in three functionals in SMD water, 4 runs (59 to 66 atoms): 695 to 2,898 s each on 32 vCPUs (AMD EPYC, Intel Xeon).", "relaxation of the likeliest forms by B3LYP-D4 in C-PCM water, in PySCF, 3 runs (39 atoms): 685 to 3,753 s each on 16 vCPUs (AMD EPYC).", "a search by a learned potential (OrbMol-v2, with a cheap continuum and a closed-shell stand-in for the centre), with single points and forces by B3LYP-D4 in C-PCM water in PySCF (39 atoms): 2,899 s on 16 vCPUs (AMD EPYC).", "def2-TZVPD single points in PySCF, in four functionals in SMD water, and in ωB97M-V also in C-PCM and a vacuum, 6 runs (30 to 36 atoms): 1,162 to 2,608 s each on 8 vCPUs (AMD EPYC, Intel Xeon).", "def2-TZVPD single points in PySCF, in four functionals in SMD water, and in ωB97M-V also in C-PCM and a vacuum, 2 runs (39 atoms): 1,358 to 1,685 s each on 16 vCPUs (AMD EPYC, Intel Xeon).", "vibrations by B3LYP-D4 in C-PCM water, in PySCF, 5 runs (30 to 39 atoms): 969 to 1,381 s each on 32 vCPUs (AMD EPYC, Intel Xeon).", "relaxation with outer waters by B3LYP-D4 in C-PCM water, in PySCF, 2 runs (66 to 75 atoms): 1,622 to 2,488 s each on 32 vCPUs (AMD EPYC).", "def2-TZVPD single points in PySCF, in three functionals in SMD water (75 atoms): 2,728 s on 60 vCPUs (Intel Xeon)."]}